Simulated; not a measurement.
{"formula": "V3FeAs4", "space_group": "Pm", "property": "Bader charges", "method": {"name": "r²SCAN, with Bader's analysis of the density", "program": "our DFT code", "known_error": "In our tests on over 100 crystals, our DFT code's and VASP's mean charges of an element differed by 0.01 e in the median, and by about 0.3 e at most, in perchlorates, where our DFT code's match a calculation with all the electrons."}, "notes": ["Sites are numbered by element in the order of the structure's list, and are given only where an element's atoms differ by 0.05 e or more.", "A Bader charge is not an oxidation state: in a salt it's usually smaller, and in an alloy it also counts how the atoms share the space.", "Our own script averages the atoms' charges, and gives any maximum of the density on a bond between two like atoms of a non-metal or metalloid to those atoms.", "Electrons between the atoms, as in an electride, count as an atom's unless the density has a maximum there.", "The remaining notes are on the crystal's structure and ground state.", "r²SCAN puts the magnetic metals Cr, Fe and Co too low in energy beside many of their compounds, so one that has been made can seem unstable, most of all where that element is among its competing phases.", "r²SCAN can give a metal moments that are too large, or that the real one lacks, and can choose the wrong order.", "r²SCAN's large moments on V made several metals' volumes over 5% too large in our tests."], "caution": "The crystal's structure or ground state is in some doubt; see the notes after the results.", "values": {"mean_charges_e": {"V": 1.13, "Fe": 0.58, "As": -0.99}, "charges_of_unlike_sites_e": {"As1": -0.92, "As2": -0.95, "As3": -1.04, "As4": -1.05}, "mean_basin_volumes_Å3": {"V": 10.7, "Fe": 11.3, "As": 21.1}}, "structure": {"cell": {"a": 5.72, "b": 3.493, "c": 6.386, "beta": 90.27}, "sites": [["V", "1a", 0, 0, 0], ["V", "1a", 0.5021, 0, 0.0697], ["V", "1b", 0.5083, 0.5, 0.4928], ["Fe", "1b", 0.0098, 0.5, 0.5744], ["As", "1a", 0.2814, 0, 0.7002], ["As", "1a", 0.8, 0, 0.3624], ["As", "1b", 0.2152, 0.5, 0.2107], ["As", "1b", 0.7175, 0.5, 0.8531]], "relaxed_in": "r²SCAN", "starting_structure": "a calculated one from the Open Quantum Materials Database"}, "ground_state": {"method": "r²SCAN", "program": "our DFT code", "energy_above_hull_meV_per_atom": 38, "magnetic_order": "antiferromagnetic"}, "notes_on_the_results": {"notes": ["The remaining notes are on the crystal's structure and ground state.", "In its magnetic order, a distortion strains the crystal by up to 0.3% and shifts atoms by up to 0.03 Å, which is averaged out in the structure that is given."]}, "run_times": {"this_property": ["Our DFT code, r²SCAN single point with Bader charges (16 atoms, 360 k-points, spin-polarised): 2.8 min on 16 vCPUs (AMD EPYC)."]}}